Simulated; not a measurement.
{"formula": "SrTa2O6", "space_group": "C2/m", "property": "phonon spectrum", "method": {"name": "harmonic phonons by finite displacements in r²SCAN", "program": "The DFT code for the forces and phonopy 4.13 for the interpolation, with our own scripts for the force constants and sums", "known_error": "In our tests of r²SCAN on insulators without moments, the highest optical frequency at Γ, without any longitudinal shift, was typically 1.3% from the measured one (91 crystals) and the entropy at 298 K 1.2% (62), with nine in ten within about 6 and 4%, but one soft polar mode was 30% too low."}, "notes": ["The force constants are from frozen waves at 12 distinct wavevectors, on a superlattice that is at least 15 Å across.", "The LO–TO splitting is from Born charges and ε∞ found by perturbation theory with r²SCAN.", "The optical frequencies at Γ are without the shift of the longitudinal modes.", "The sums over the modes are given whether or not the crystal survives to each temperature, and leave out anharmonicity and thermal expansion.", "An instability between the calculated wavevectors could be missed, as could a weak one to a uniform strain.", "The Debye temperature is that of a Debye spectrum with the same mean frequency, and can lie far from the usual one, which rests on the sound waves.", "The dispersion's lines are in the reciprocal axes of the conventional cell, and run from Γ up to the wave that doubles the primitive cell. A point with * is interpolated, which is least sure for the lowest branches, and can make a real mode imaginary. At ζ = 0 the longitudinal modes have their shift for that direction.", "Wavevectors q are in the reciprocal axes of the conventional cell.", "The values leave out spin–orbit coupling.", "The remaining notes are on the crystal's structure and ground state.", "In a wide-gap oxide of Ti, V, Nb, Ta, Mo or W, the gap in r²SCAN is typically 0 to 15% below the measured edge of absorption, by our tests."], "values": {"has_imaginary_modes": false, "highest_frequency_cm-1": 886, "optical_frequencies_at_gamma_cm-1": [106, 112, 121, 134, 153, 184, 193, 213, 256, 263, 296, 302, 311, 326, 388, 483, 486, 502, 525, 682, 687, 735, 817, 859], "highest_longitudinal_frequency_at_gamma_cm-1": 886, "frequencies_at_zone_boundary_cm-1": {"q = (1, 0, 0)": [48, 65, 69, 92, 112, 119, 139, 168, 176, 186, 220, 237, 261, 296, 316, 319, 341, 445, 474, 484, 502, 524, 682, 723, 766, 860, 862], "q = (0, 0, 1/2)": [48, 59, 71, 90, 93, 116, 133, 179, 189, 192, 243, 247, 258, 297, 304, 313, 322, 393, 482, 501, 525, 553, 682, 719, 730, 864, 881], "q = (1, 0, 1/2)": [56, 67, 87, 100, 102, 111, 119, 159, 186, 189, 234, 258, 261, 294, 318, 318, 342, 419, 484, 486, 505, 524, 682, 742, 802, 810, 863], "q = (1/2, 1/2, 1/2)": [62, 103, 109, 127, 128, 155, 177, 180, 203, 212, 226, 236, 241, 292, 330, 366, 388, 402, 422, 451, 485, 676, 715, 726, 744, 863, 868], "q = (1/2, 1/2, 0)": [64, 86, 100, 123, 146, 165, 177, 181, 182, 215, 230, 240, 251, 290, 315, 377, 385, 403, 428, 435, 488, 665, 718, 739, 744, 861, 867]}, "dispersion_cm-1": {"(ζ, 0, 0)": {"ζ = 0": [0, 0, 0, 106, 112, 130, 134, 154, 184, 193, 236, 256, 263, 302, 311, 326, 377, 406, 483, 486, 502, 525, 682, 735, 808, 859, 859], "ζ = 1/2*": [38, 57, 84, 99, 100, 112, 134, 152, 189, 192, 231, 255, 258, 294, 313, 322, 360, 422, 476, 486, 499, 531, 680, 736, 785, 860, 863], "ζ = 1": [48, 65, 69, 92, 112, 119, 139, 168, 176, 186, 220, 237, 261, 296, 316, 319, 341, 445, 474, 484, 502, 524, 682, 723, 766, 860, 862]}, "(0, ζ, 0)": {"ζ = 0": [0, 0, 0, 106, 112, 121, 134, 153, 184, 193, 213, 263, 283, 296, 302, 326, 365, 388, 483, 486, 502, 682, 687, 735, 762, 817, 859], "ζ = 1/2*": [65, 88, 109, 120, 146, 148, 176, 183, 193, 222, 225, 236, 259, 276, 338, 345, 399, 401, 429, 431, 488, 665, 722, 725, 749, 862, 868], "ζ = 1": [48, 65, 69, 92, 112, 119, 139, 168, 176, 186, 220, 237, 261, 296, 316, 319, 341, 445, 474, 484, 502, 524, 682, 723, 766, 860, 862]}, "(0, 0, ζ)": {"ζ = 0": [0, 0, 0, 106, 112, 124, 134, 171, 184, 193, 225, 256, 263, 302, 305, 311, 326, 393, 483, 502, 525, 550, 682, 716, 735, 859, 884], "ζ = 1/4*": [31, 37, 50, 98, 110, 114, 134, 175, 187, 193, 231, 257, 258, 299, 304, 312, 324, 393, 483, 501, 525, 552, 682, 718, 733, 861, 883], "ζ = 1/2": [48, 59, 71, 90, 93, 116, 133, 179, 189, 192, 243, 247, 258, 297, 304, 313, 322, 393, 482, 501, 525, 553, 682, 719, 730, 864, 881]}}, "density_of_states": {"bin_width_cm-1": 50, "percent_of_modes": [1, 9, 12, 12, 10, 8, 5, 7, 5, 8, 1, 1, 1, 3, 7, 3, 1, 6]}, "mean_frequency_cm-1": 360, "mean_frequency_by_element_cm-1": {"Sr": 133, "Ta": 186, "O": 455}, "debye_temperature_of_the_mean_frequency_K": 690, "widest_gap_cm-1": 0, "zero_point_energy_meV_per_atom": 66.9, "vibrational_free_energy_meV_per_atom": {"50 K": 67, "100 K": 65, "200 K": 54, "298 K": 35, "600 K": -57, "1000 K": -234}, "vibrational_entropy_J_per_K_mol_atoms": {"50 K": 1.8, "100 K": 6.1, "200 K": 14.5, "298 K": 21.4, "600 K": 36.2, "1000 K": 48.3}, "isochoric_heat_capacity_J_per_K_mol_atoms": {"50 K": 3.7, "100 K": 8.9, "200 K": 15.4, "298 K": 18.9, "600 K": 22.9, "1000 K": 24.2}, "isochoric_specific_heat_at_298_K_J_per_g_K": 0.313, "mean_on_site_force_constant_N_per_m": {"Sr": 111, "Ta": 618, "O": 246}, "rms_displacement_along_one_axis_at_298_K_Å": {"Sr": 0.093, "Ta": 0.064, "O": 0.091}, "rms_displacement_along_one_axis_at_0_K_Å": {"Sr": 0.042, "Ta": 0.028, "O": 0.057}, "rms_displacement_by_axis_at_298_K_Å": {"Sr": {"a": 0.114, "b": 0.078, "c": 0.084}, "Ta": {"a": 0.064, "b": 0.057, "c": 0.069}, "O": {"a": 0.091, "b": 0.092, "c": 0.093}}}, "structure": {"cell": {"a": 9.982, "b": 3.864, "c": 7.558, "beta": 114.86}, "sites": [["Sr", "2a", 0, 0, 0], ["Ta", "4i", 0.1762, 0, 0.6171], ["O", "4i", 0.0129, 0, 0.6752], ["O", "4i", 0.3005, 0, 0.4363], ["O", "4i", 0.3258, 0, 0.8604]], "relaxed_in": "r²SCAN", "starting_structure": "a calculated one from the Alexandria database"}, "ground_state": {"method": "r²SCAN", "program": "dft", "energy_above_hull_meV_per_atom": 54, "magnetic_order": "none"}, "notes_on_the_results": {"notes": ["The zone's boundary is listed only where a wave doubles the cell. The softest mode there has 49% of its kinetic energy on Ta, 38% on Sr and 13% on O. Sr moves furthest.", "The spectrum has no gap wider than 6 cm⁻¹.", "The remaining notes are on the crystal's structure and ground state.", "The crystal lies 54 meV per atom above another structure of this formula, a measured one (COD 1534928) in space group Pnma."]}, "run_times": {"this_property": ["r²SCAN single point, 81 runs: from 10 s (9 atoms, 96 k-points) to 29 s (18 atoms, 48 k-points) on 4 vCPUs (AMD EPYC), summing to 29 min.", "r²SCAN single point, 66 runs: from 11 s (27 atoms, 32 k-points) to 37 s (54 atoms, 16 k-points) on 16 vCPUs, summing to 23 min.", "r²SCAN DFPT permittivity and Born charges with their ground state (9 atoms, 72 k-points, further k-points of its own for the field's response): 8 s on 16 vCPUs (AMD EPYC).", "phonopy, phonon spectrum and thermal properties from given force constants (9 atoms): 3 s on 4 vCPUs (Intel Xeon).", "phonopy, phonon density of states from given force constants (9 atoms): 2 s on 4 vCPUs (Intel Xeon).", "phonopy, phonon dispersion from given force constants (9 atoms): 1 s on 4 vCPUs (Intel Xeon).", "Together these used 8.2 vCPU-hours."]}}